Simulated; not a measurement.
{"series": "Core levels of the products of the adsorption of compounds of Mo on bare cubic TaN(100), distorted", "what_changes": "the ligands", "about": "These values are gathered from the members' own records, and the series may have further members that aren't given here. A pair of members is compared in the methods that have both. The methods disagree on it if two put it in opposite orders, each by more than any stated margin, and it's otherwise too close to tell if one is within that margin. Signs are counted likewise. A percentage is null where the mean size is within the margin. Agreement between methods doesn't show that they're right.", "quantities": [{"quantity": "Mo 3d5/2 binding energy from the Fermi level, in eV", "methods_and_checks": ["Plane-wave PAW DFT in VASP 6.6.1, as the difference of total energies with and without a core hole, corrected on a surface for the hole's periodic images. Each functional takes the same structure, which r²SCAN+rVV10 in our DFT code relaxed, mostly from a learned potential's proposal. Each element's binding energies are tied to one measured line, so the functionals' agreement on their size shows little, and it's their changes between members that test them. The runs have a frozen core, and on our test molecules r²SCAN's 2p shifts of Al, Si, P and S were on average 6 to 7% larger than all-electron PySCF's, by up to 0.6 eV, and some metals' were off by as large a share or more. A small shift whose initial- and final-state parts nearly cancel can be off by a larger one. A member with unlike atoms of an element gives the sort that its note names. Unless the quantity names an element, that atom can be of another element from one member to the next, as the one that binds comes first. Outside metals each face has its own zero, its vacuum level, so a change of binding energy between faces includes that of their potentials, and spectra wouldn't show it as it stands. Members can differ in their site and coverage, and their own records have the known errors."], "members": [{"member": "MoOCl4", "note": "3d5/2 of Mo in Cl4MoO, bonded to O and 4 Cl, and to N and 2 Ta of the surface; its own record has a doubt; its sort is unchecked against measurements. Here the slab is probably too thin or too distorted, so Ta's lines may be off by 0.8 eV, which can be most of a shift, and others are less sure.", "r²SCAN": 228.43, "RPBE": 228.42, "PBEsol": 228.45}, {"member": "MoF6", "note": "3d5/2 of Mo in F6Mo, bonded to 6 F, and to N and Ta of the surface; its own record has a doubt; its sort is unchecked against measurements. Here the slab is probably too thin or too distorted, so Ta's lines may be off by 0.8 eV, which can be most of a shift, and others are less sure.", "r²SCAN": 229.78, "RPBE": 229.64, "PBEsol": 229.66}], "agreement": {"margin": 0.1, "all methods": {"on_each_member's_sign": {"agree": 2, "disagree": 0}, "on_each_pair's_order": {"agree": 1, "disagree": 0}}, "RPBE against r²SCAN": {"on_each_member's_sign": {"agree": 2, "disagree": 0}, "on_each_pair's_order": {"agree": 1, "disagree": 0}, "mean_difference": -0.075, "mean_absolute_difference_as_percent_of_the_mean_size": 0.0, "mean_absolute_difference_in_changes_between_members_as_percent_of_their_mean_size": 9.6}, "PBEsol against r²SCAN": {"on_each_member's_sign": {"agree": 2, "disagree": 0}, "on_each_pair's_order": {"agree": 1, "disagree": 0}, "mean_difference": -0.05, "mean_absolute_difference_as_percent_of_the_mean_size": 0.0, "mean_absolute_difference_in_changes_between_members_as_percent_of_their_mean_size": 10.4}}}, {"quantity": "shift of the named atom's line from the free molecule's, in eV", "methods_and_checks": ["Plane-wave PAW DFT in VASP 6.6.1, as the difference of total energies with and without a core hole, corrected on a surface for the hole's periodic images. Each functional takes the same structure, which r²SCAN+rVV10 in our DFT code relaxed, mostly from a learned potential's proposal. Each element's binding energies are tied to one measured line, so the functionals' agreement on their size shows little, and it's their changes between members that test them. The runs have a frozen core, and on our test molecules r²SCAN's 2p shifts of Al, Si, P and S were on average 6 to 7% larger than all-electron PySCF's, by up to 0.6 eV, and some metals' were off by as large a share or more. A small shift whose initial- and final-state parts nearly cancel can be off by a larger one. A member with unlike atoms of an element gives the sort that its note names. Unless the quantity names an element, that atom can be of another element from one member to the next, as the one that binds comes first. Outside metals each face has its own zero, its vacuum level, so a change of binding energy between faces includes that of their potentials, and spectra wouldn't show it as it stands. Members can differ in their site and coverage, and their own records have the known errors."], "members": [{"member": "MoOCl4", "note": "3d5/2 of Mo in Cl4MoO, bonded to O and 4 Cl, and to N and 2 Ta of the surface; counted from free MoOCl4's Mo bonded to O and 4 Cl; its own record has a doubt; its sort is unchecked against measurements. Here the slab is probably too thin or too distorted, so Ta's lines may be off by 0.8 eV, which can be most of a shift, and others are less sure.", "r²SCAN": -8.37, "RPBE": -7.96, "PBEsol": -7.59}, {"member": "MoF6", "note": "3d5/2 of Mo in F6Mo, bonded to 6 F, and to N and Ta of the surface; counted from free MoF6's Mo bonded to 6 F; its own record has a doubt; its sort is unchecked against measurements. Here the slab is probably too thin or too distorted, so Ta's lines may be off by 0.8 eV, which can be most of a shift, and others are less sure.", "r²SCAN": -10.62, "RPBE": -10.1, "PBEsol": -9.76}], "agreement": {"margin": 0.1, "all methods": {"on_each_member's_sign": {"agree": 2, "disagree": 0}, "on_each_pair's_order": {"agree": 1, "disagree": 0}}, "RPBE against r²SCAN": {"on_each_member's_sign": {"agree": 2, "disagree": 0}, "on_each_pair's_order": {"agree": 1, "disagree": 0}, "mean_difference": 0.465, "mean_absolute_difference_as_percent_of_the_mean_size": 4.9, "mean_absolute_difference_in_changes_between_members_as_percent_of_their_mean_size": 4.9}, "PBEsol against r²SCAN": {"on_each_member's_sign": {"agree": 2, "disagree": 0}, "on_each_pair's_order": {"agree": 1, "disagree": 0}, "mean_difference": 0.82, "mean_absolute_difference_as_percent_of_the_mean_size": 8.6, "mean_absolute_difference_in_changes_between_members_as_percent_of_their_mean_size": 3.6}}}, {"quantity": "shift from the substrate's own line, of a surface atom that the species has changed, in eV", "methods_and_checks": ["Plane-wave PAW DFT in VASP 6.6.1, as the difference of total energies with and without a core hole, corrected on a surface for the hole's periodic images. Each functional takes the same structure, which r²SCAN+rVV10 in our DFT code relaxed, mostly from a learned potential's proposal. Each element's binding energies are tied to one measured line, so the functionals' agreement on their size shows little, and it's their changes between members that test them. The runs have a frozen core, and on our test molecules r²SCAN's 2p shifts of Al, Si, P and S were on average 6 to 7% larger than all-electron PySCF's, by up to 0.6 eV, and some metals' were off by as large a share or more. A small shift whose initial- and final-state parts nearly cancel can be off by a larger one. A member with unlike atoms of an element gives the sort that its note names. Unless the quantity names an element, that atom can be of another element from one member to the next, as the one that binds comes first. Outside metals each face has its own zero, its vacuum level, so a change of binding energy between faces includes that of their potentials, and spectra wouldn't show it as it stands. Members can differ in their site and coverage, and their own records have the known errors."], "members": [{"member": "MoOCl4", "note": "4f7/2 of surface Ta bonded to 5 N, and to O of the species; its own record has a doubt; its sort is unchecked against measurements. Here the slab is probably too thin or too distorted, so Ta's lines may be off by 0.8 eV, which can be most of a shift, and others are less sure.", "r²SCAN": 0.85, "RPBE": 0.68, "PBEsol": 0.63}, {"member": "MoF6", "note": "4f7/2 of surface Ta bonded to 5 N, and to F and Mo of the species; its own record has a doubt; its sort is unchecked against measurements. Here the slab is probably too thin or too distorted, so Ta's lines may be off by 0.8 eV, which can be most of a shift, and others are less sure.", "r²SCAN": 0.4, "RPBE": 0.28, "PBEsol": 0.23}], "agreement": {"margin": 0.1, "all methods": {"on_each_member's_sign": {"agree": 2, "disagree": 0}, "on_each_pair's_order": {"agree": 1, "disagree": 0}}, "RPBE against r²SCAN": {"on_each_member's_sign": {"agree": 2, "disagree": 0}, "on_each_pair's_order": {"agree": 1, "disagree": 0}, "mean_difference": -0.145, "mean_absolute_difference_as_percent_of_the_mean_size": 23.2, "mean_absolute_difference_in_changes_between_members_as_percent_of_their_mean_size": 11.1}, "PBEsol against r²SCAN": {"on_each_member's_sign": {"agree": 2, "disagree": 0}, "on_each_pair's_order": {"agree": 1, "disagree": 0}, "mean_difference": -0.195, "mean_absolute_difference_as_percent_of_the_mean_size": 31.2, "mean_absolute_difference_in_changes_between_members_as_percent_of_their_mean_size": 11.1}}}]}